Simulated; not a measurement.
{"material": "amorphous B₀.₆La₀.₄O₀.₉₁N₀.₃₉ on monolayer WSe₂", "family": "amorphous insulators on monolayer channels", "design": {"channel": "WSe2", "host": "B", "guest": "La", "share": 0.4, "nitrogen": 0.3}, "what": "one periodic stack of amorphous B₀.₆La₀.₄O₀.₉₁N₀.₃₉ and monolayer WSe₂, with two interfaces", "formula": "La24W12B36H8N24O58Se24", "method": "A stack is periodic, with one perfect trigonal prismatic sheet of 12 formula units between the two faces of a film of the insulator. The film was melted and quenched alone by the learned potential PET-MAD, with every mass set to 25 u, and four hydrogens on each face, which extra anions balance (two H₂O in an oxide). Restraints kept it within 21 Å, the anions apart, and each hydrogen on an anion near its face. That potential, with D3's dispersion, laid the sheet on the film and set the stack's height. Then r²SCAN+rVV10 relaxed its atoms for up to about eight steps at Γ, and r²SCAN at one other k-point lined up the sheet and the film's middle by the potentials at their atoms. The insulator's edges are medians over 6 cells of the glass alone, which PET-MAD quenched and r²SCAN relaxed. They are from PBE0 with 1/ε∞ of exact exchange, in one snapshot of PET-MAD's zero-point and 300 K vibrations. The sheet is cut from the 2H crystal, as r²SCAN+rVV10 relaxes that. Its edges are the free sheet's in HSE06, each moved as spin–orbit coupling moves r²SCAN's. The code is our DFT code, but for the crystal, the spin–orbit shifts and the glass's ε∞, which are VASP's.", "check_against_measurements": {"summary": "This method failed its check, against 20 barriers for holes by photoemission on MoS₂ and WS₂ of one or more layers. A change of insulator was 1.31 eV off (root mean square), where 0.5 was allowed and predicting no change gives 1.28. The values were 1.0 eV off, and the worst, one each of TiO₂ and ZnO, 2.5 eV. Three changes of channel on silica were 0.95 eV off, against 0.57. Six conduction edges by internal photoemission were from 0.4 eV too low to 1.4 eV too high. These figures are from before hydrogen was tethered to the anions in the melt. The channel's gap, which the barrier for electrons subtracts, is unchecked, as are the density, the permittivity and the bonds.", "properties": {}}, "caveats": ["The barriers rest on the dipoles of the film's faces, which the potential and the assumed amount of hydrogen set, and the standard errors leave that out. The potential feels no long-range field, and nothing keeps a film unpolarised. So a stack's barriers are for the film's middle, between faces whose own can differ by 2 eV. An insulator that is grown on a sheet may meet it quite differently, and its screening of the sheet's gap isn't included.", "A stack has a gap if r²SCAN gives it over 0.3 eV at its one k-point. The others are averaged in, and the mean is unsound if they are the majority.", "By our own rule, a cell is partly crystallised if its cations' strongest Bragg peak is over half a perfect crystal's. Glassy ones have 0.15 to 0.4 of it, and some lie between.", "The hybrid's gaps of these glasses can miss those of real films by about 2 eV either way. Silica's is 9.9 eV against a measured 8.9 (Afanas'ev and Stesmans, 2000).", "The quick quench leaves defects in some films, such as molecules of water, or silicon with under four anions."], "this_stack": {"electron_barrier_ev": 2.458, "hole_barrier_ev": 0.806, "r2scan_gap_at_one_k_point_ev": 1.688}, "mean_of_all_stacks": {"electron_barrier_ev": 2.305, "hole_barrier_ev": 0.961, "percent_with_a_gap": 100.0}, "partly_crystallised": false, "strongest_bragg_peak_of_the_cations": 0.168, "closest_pair_across_without_hydrogen": {"atoms": "Se–B", "angstrom": 3.25}, "hydrogens_on_no_anion": 0, "oxygens_with_two_or_more_hydrogens": 0, "quench_ps": 15.0, "structure_from_learned_potential": {"lattice_angstrom": [[11.424, 0.0, 0.0], [-5.712, 9.894, 0.0], [0.0, 0.0, 27.15]], "sites_fractional": [["W", 0.1729, 0.6807, 0.0572], ["Se", 0.8394, 0.3473, 0.9953], ["Se", 0.8392, 0.3472, 0.1182], ["W", 0.3403, 0.0138, 0.0567], ["Se", 0.0067, 0.6807, 0.9956], ["Se", 0.0059, 0.6808, 0.1186], ["W", 0.1732, 0.1806, 0.0567], ["Se", 0.8404, 0.8473, 0.9956], ["Se", 0.8399, 0.8476, 0.1183], ["W", 0.3397, 0.5147, 0.0574], ["Se", 0.0059, 0.1805, 0.9958], ["Se", 0.0064, 0.1811, 0.1178], ["W", 0.5064, 0.8473, 0.0571], ["Se", 0.1733, 0.5143, 0.9957], ["Se", 0.1723, 0.5135, 0.1184], ["W", 0.5071, 0.3474, 0.0571], ["Se", 0.1733, 0.0133, 0.9955], ["Se", 0.1738, 0.0148, 0.1174], ["W", 0.6731, 0.6814, 0.0569], ["Se", 0.3414, 0.3491, 0.9966], ["Se", 0.3392, 0.3468, 0.1183], ["W", 0.8392, 0.0139, 0.057], ["Se", 0.5064, 0.6805, 0.9961], ["Se", 0.5066, 0.6811, 0.1186], ["W", 0.673, 0.1806, 0.0568], ["Se", 0.3397, 0.8464, 0.9956], ["Se", 0.3398, 0.8475, 0.1184], ["W", 0.8399, 0.5142, 0.0568], ["Se", 0.5067, 0.1808, 0.9954], ["Se", 0.5064, 0.1805, 0.1182], ["W", 0.0067, 0.8471, 0.057], ["Se", 0.6734, 0.5145, 0.9956], ["Se", 0.6731, 0.5155, 0.1174], ["W", 0.0059, 0.3477, 0.0568], ["Se", 0.6728, 0.0133, 0.9954], ["Se", 0.6731, 0.0145, 0.1181], ["N", 0.1166, 0.9485, 0.2338], ["La", 0.6282, 0.8982, 0.3884], ["La", 0.8079, 0.7864, 0.4924], ["B", 0.1432, 0.4183, 0.3509], ["O", 0.5339, 0.6928, 0.5054], ["O", 0.6343, 0.6054, 0.2479], ["B", 0.7838, 0.8902, 0.6081], ["O", 0.229, 0.1109, 0.8188], ["B", 0.609, 0.8793, 0.2819], ["B", 0.4375, 0.0547, 0.4197], ["N", 0.7072, 0.466, 0.6364], ["B", 0.9737, 0.0499, 0.4001], ["B", 0.0942, 0.0623, 0.2412], ["O", 0.4106, 0.7719, 0.4266], ["O", 0.7435, 0.3696, 0.5365], ["O", 0.7774, 0.4219, 0.3806], ["O", 0.7673, 0.6543, 0.421], ["B", 0.663, 0.0626, 0.5036], ["O", 0.6889, 0.2252, 0.8589], ["O", 0.932, 0.9887, 0.4449], ["La", 0.0535, 0.1784, 0.7988], ["N", 0.9107, 0.7552, 0.7195], ["O", 0.3996, 0.6688, 0.6523], ["O", 0.0083, 0.3115, 0.7371], ["B", 0.5984, 0.1016, 0.8347], ["B", 0.4334, 0.0334, 0.5107], ["O", 0.5786, 0.1398, 0.6461], ["O", 0.2747, 0.365, 0.7889], ["N", 0.6627, 0.4113, 0.2276], ["O", 0.0117, 0.9327, 0.5426], ["B", 0.475, 0.4, 0.4894], ["O", 0.3937, 0.9574, 0.4612], ["O", 0.7476, 0.7675, 0.586], ["O", 0.0041, 0.5349, 0.596], ["O", 0.7822, 0.164, 0.4855], ["B", 0.6536, 0.3926, 0.3613], ["La", 0.2832, 0.5345, 0.4626], ["La", 0.4726, 0.5648, 0.3164], ["La", 0.3651, 0.0788, 0.7569], ["B", 0.3407, 0.8124, 0.454], ["N", 0.5616, 0.0778, 0.5283], ["O", 0.9501, 0.9873, 0.7387], ["B", 0.9999, 0.8976, 0.7328], ["B", 0.9999, 0.4561, 0.6348], ["B", 0.8035, 0.8818, 0.8664], ["B", 0.6068, 0.1593, 0.3509], ["O", 0.0435, 0.4103, 0.4577], ["N", 0.8849, 0.4472, 0.8458], ["O", 0.6404, 0.2046, 0.7584], ["N", 0.027, 0.4998, 0.6841], ["O", 0.1869, 0.2453, 0.6767], ["O", 0.3653, 0.1184, 0.4181], ["La", 0.4786, 0.5919, 0.5904], ["B", 0.7181, 0.4707, 0.5268], ["N", 0.0194, 0.3623, 0.3348], ["O", 0.3855, 0.3513, 0.6273], ["O", 0.52, 0.8245, 0.5695], ["O", 0.3526, 0.9927, 0.2584], ["B", 0.2107, 0.9786, 0.6401], ["O", 0.7205, 0.897, 0.6516], ["La", 0.8652, 0.2834, 0.4074], ["O", 0.1348, 0.9441, 0.7366], ["N", 0.5991, 0.5951, 0.6821], ["O", 0.9112, 0.7593, 0.3183], ["N", 0.2171, 0.7204, 0.4775], ["O", 0.3415, 0.0638, 0.5283], ["La", 0.2828, 0.0908, 0.3387], ["B", 0.5823, 0.4695, 0.2406], ["O", 0.8203, 0.6034, 0.5293], ["B", 0.3189, 0.2835, 0.2526], ["B", 0.3815, 0.348, 0.7964], ["O", 0.8139, 0.513, 0.7431], ["La", 0.8936, 0.1494, 0.2905], ["O", 0.6626, 0.0439, 0.8064], ["N", 0.6866, 0.7766, 0.8791], ["O", 0.368, 0.3633, 0.4646], ["O", 0.4654, 0.0478, 0.8335], ["La", 0.9087, 0.6807, 0.6066], ["B", 0.0029, 0.0417, 0.5608], ["O", 0.747, 0.6458, 0.7874], ["O", 0.7148, 0.16, 0.329], ["B", 0.124, 0.7599, 0.4729], ["B", 0.0745, 0.4472, 0.7238], ["B", 0.8253, 0.6389, 0.7497], ["B", 0.5562, 0.7362, 0.8816], ["B", 0.2824, 0.237, 0.6483], ["B", 0.0009, 0.5598, 0.8313], ["N", 0.2845, 0.11, 0.6432], ["N", 0.2362, 0.4435, 0.5472], ["O", 0.4112, 0.3226, 0.8459], ["O", 0.6065, 0.9587, 0.244], ["B", 0.6767, 0.1036, 0.76], ["B", 0.6499, 0.5257, 0.6616], ["B", 0.283, 0.2054, 0.8544], ["O", 0.4334, 0.7003, 0.8803], ["O", 0.2003, 0.8621, 0.3553], ["N", 0.5774, 0.4388, 0.5197], ["La", 0.3489, 0.7419, 0.8038], ["O", 0.3548, 0.8794, 0.7332], ["N", 0.9178, 0.2509, 0.8685], ["N", 0.8924, 0.0191, 0.5917], ["La", 0.6985, 0.7939, 0.7352], ["O", 0.9655, 0.0386, 0.2347], ["B", 0.6539, 0.6015, 0.392], ["La", 0.3615, 0.4947, 0.7086], ["O", 0.5017, 0.7939, 0.3102], ["La", 0.9438, 0.3519, 0.5363], ["O", 0.4636, 0.3467, 0.7604], ["La", 0.9585, 0.6748, 0.3797], ["O", 0.9336, 0.3139, 0.626], ["O", 0.2656, 0.4759, 0.3675], ["N", 0.1956, 0.2081, 0.8914], ["O", 0.4839, 0.6893, 0.7624], ["La", 0.8548, 0.7971, 0.2488], ["B", 0.178, 0.3102, 0.5492], ["O", 0.9122, 0.9817, 0.8532], ["O", 0.7352, 0.9006, 0.2948], ["O", 0.1915, 0.5439, 0.7464], ["N", 0.4413, 0.3843, 0.2525], ["O", 0.7209, 0.0651, 0.7208], ["N", 0.1078, 0.1759, 0.5455], ["N", 0.6023, 0.4838, 0.3611], ["La", 0.5164, 0.2353, 0.5854], ["B", 0.2389, 0.9655, 0.2424], ["N", 0.1947, 0.1877, 0.2632], ["N", 0.0406, 0.8012, 0.4601], ["O", 0.1497, 0.8496, 0.6371], ["La", 0.5082, 0.9024, 0.6505], ["N", 0.1052, 0.6695, 0.8146], ["O", 0.8858, 0.0802, 0.3747], ["La", 0.7595, 0.3214, 0.6859], ["O", 0.1014, 0.0845, 0.3834], ["O", 0.6405, 0.9288, 0.4933], ["La", 0.6681, 0.4188, 0.8119], ["La", 0.1133, 0.7183, 0.7239], ["O", 0.5858, 0.6755, 0.3896], ["La", 0.9449, 0.1323, 0.6684], ["B", 0.5585, 0.8153, 0.5234], ["O", 0.5709, 0.259, 0.3414], ["B", 0.8325, 0.3108, 0.8581], ["La", 0.1676, 0.0588, 0.4756], ["N", 0.538, 0.0604, 0.3887], ["H", 0.6192, 0.3119, 0.2201], ["H", 0.2588, 0.835, 0.3396], ["H", 0.7554, 0.4642, 0.2126], ["H", 0.5212, 0.9572, 0.2416], ["H", 0.8708, 0.1612, 0.8865], ["H", 0.1203, 0.1191, 0.9044], ["H", 0.2347, 0.2801, 0.9178], ["H", 0.0017, 0.3155, 0.8879]]}, "structure_after_r2scan": {"lattice_angstrom": [[11.424, 0.0, 0.0], [-5.712, 9.894, 0.0], [0.0, 0.0, 27.15]], "sites_fractional": [["W", 0.2311, 0.7146, 0.0598], ["Se", 0.898, 0.3818, 0.998], ["Se", 0.897, 0.381, 0.121], ["W", 0.3983, 0.0479, 0.0594], ["Se", 0.0647, 0.7149, 0.9981], ["Se", 0.0645, 0.7147, 0.1215], ["W", 0.2312, 0.2147, 0.0598], ["Se", 0.8982, 0.8814, 0.9981], ["Se", 0.8969, 0.8804, 0.1208], ["W", 0.3975, 0.5482, 0.06], ["Se", 0.0642, 0.2147, 0.9983], ["Se", 0.0642, 0.2143, 0.1213], ["W", 0.5646, 0.8816, 0.0596], ["Se", 0.2311, 0.548, 0.9982], ["Se", 0.2308, 0.5479, 0.1215], ["W", 0.5647, 0.3811, 0.0598], ["Se", 0.2309, 0.0471, 0.9985], ["Se", 0.232, 0.0483, 0.1211], ["W", 0.7306, 0.7145, 0.0593], ["Se", 0.3984, 0.3822, 0.9986], ["Se", 0.3981, 0.3812, 0.1214], ["W", 0.8973, 0.0479, 0.0596], ["Se", 0.5635, 0.7142, 0.9984], ["Se", 0.5648, 0.7154, 0.1214], ["W", 0.7308, 0.2144, 0.0593], ["Se", 0.3977, 0.8809, 0.9979], ["Se", 0.3981, 0.8816, 0.1212], ["W", 0.8982, 0.5485, 0.0595], ["Se", 0.5642, 0.2148, 0.9977], ["Se", 0.5644, 0.2141, 0.121], ["W", 0.0645, 0.8809, 0.0599], ["Se", 0.731, 0.5477, 0.9979], ["Se", 0.7316, 0.5488, 0.121], ["W", 0.0645, 0.3815, 0.0598], ["Se", 0.7311, 0.0478, 0.9977], ["Se", 0.7312, 0.0483, 0.1211], ["N", 0.0646, 0.9291, 0.2298], ["La", 0.6164, 0.8818, 0.3954], ["La", 0.7714, 0.7406, 0.4899], ["B", 0.1045, 0.406, 0.3491], ["O", 0.5274, 0.698, 0.5024], ["O", 0.5791, 0.5771, 0.2481], ["B", 0.7699, 0.8784, 0.6122], ["O", 0.2676, 0.1113, 0.8111], ["B", 0.5796, 0.8613, 0.2877], ["B", 0.4251, 0.0431, 0.4232], ["N", 0.6805, 0.4713, 0.6327], ["B", 0.9383, 0.023, 0.3992], ["B", 0.0371, 0.0386, 0.239], ["O", 0.387, 0.7589, 0.4271], ["O", 0.7056, 0.3517, 0.5457], ["O", 0.7373, 0.3915, 0.3751], ["O", 0.7382, 0.6104, 0.4191], ["B", 0.6483, 0.0686, 0.5089], ["O", 0.714, 0.2206, 0.8543], ["O", 0.8682, 0.9296, 0.4351], ["La", 0.0773, 0.168, 0.7978], ["N", 0.9113, 0.7563, 0.7096], ["O", 0.3743, 0.664, 0.6512], ["O", 0.0188, 0.2985, 0.7513], ["B", 0.6313, 0.0951, 0.8296], ["B", 0.4121, 0.0205, 0.5149], ["O", 0.5253, 0.1393, 0.6552], ["O", 0.2963, 0.3649, 0.791], ["N", 0.5926, 0.3752, 0.2279], ["O", 0.9776, 0.8964, 0.54], ["B", 0.4787, 0.4224, 0.4898], ["O", 0.3823, 0.9463, 0.4651], ["O", 0.7194, 0.7593, 0.5848], ["O", 0.9887, 0.5461, 0.6116], ["O", 0.7684, 0.1748, 0.4934], ["B", 0.6122, 0.3635, 0.3579], ["La", 0.2513, 0.5188, 0.4596], ["La", 0.4371, 0.5527, 0.3209], ["La", 0.3732, 0.0877, 0.7336], ["B", 0.324, 0.8011, 0.4575], ["N", 0.5402, 0.0735, 0.534], ["O", 0.951, 0.9864, 0.7347], ["B", 0.0011, 0.8975, 0.7257], ["B", 0.9921, 0.4456, 0.6391], ["B", 0.8198, 0.8878, 0.8663], ["B", 0.5799, 0.1403, 0.3514], ["O", 0.0102, 0.4227, 0.4518], ["N", 0.9018, 0.447, 0.8409], ["O", 0.6503, 0.22, 0.7548], ["N", 0.0252, 0.4612, 0.689], ["O", 0.1875, 0.2603, 0.6837], ["O", 0.3422, 0.0949, 0.4185], ["La", 0.4663, 0.5945, 0.5911], ["B", 0.7053, 0.4661, 0.5338], ["N", 0.9826, 0.3571, 0.3317], ["O", 0.3655, 0.3572, 0.6249], ["O", 0.4948, 0.816, 0.5672], ["O", 0.3057, 0.9926, 0.257], ["B", 0.1958, 0.9852, 0.6364], ["O", 0.6959, 0.8909, 0.6508], ["La", 0.8307, 0.2649, 0.4086], ["O", 0.1345, 0.9413, 0.7308], ["N", 0.5865, 0.6073, 0.6817], ["O", 0.868, 0.7204, 0.3154], ["N", 0.2032, 0.7108, 0.4835], ["O", 0.3138, 0.0454, 0.53], ["La", 0.2577, 0.0812, 0.3398], ["B", 0.5192, 0.4389, 0.2437], ["O", 0.8262, 0.5869, 0.5325], ["B", 0.2537, 0.2618, 0.2571], ["B", 0.4043, 0.3475, 0.7932], ["O", 0.8271, 0.5199, 0.7344], ["La", 0.864, 0.1376, 0.2902], ["O", 0.7054, 0.0653, 0.7936], ["N", 0.6969, 0.7904, 0.8772], ["O", 0.3752, 0.3884, 0.4635], ["O", 0.4989, 0.0158, 0.8335], ["La", 0.9007, 0.7044, 0.6088], ["B", 0.9876, 0.0112, 0.5631], ["O", 0.7526, 0.6454, 0.7801], ["O", 0.6807, 0.1398, 0.3251], ["B", 0.1025, 0.7359, 0.4722], ["B", 0.0741, 0.4276, 0.7324], ["B", 0.8295, 0.6421, 0.7414], ["B", 0.5667, 0.7503, 0.8796], ["B", 0.2681, 0.2468, 0.6494], ["B", 0.0128, 0.5662, 0.8265], ["N", 0.2608, 0.1163, 0.6422], ["N", 0.1777, 0.4072, 0.5389], ["O", 0.4434, 0.3209, 0.8415], ["O", 0.5771, 0.9283, 0.2452], ["B", 0.7017, 0.1315, 0.7511], ["B", 0.6308, 0.5326, 0.6605], ["B", 0.3193, 0.1981, 0.8491], ["O", 0.4433, 0.712, 0.881], ["O", 0.1715, 0.8499, 0.3509], ["N", 0.5787, 0.4641, 0.522], ["La", 0.3578, 0.7742, 0.806], ["O", 0.3505, 0.8778, 0.7256], ["N", 0.9457, 0.2577, 0.8665], ["N", 0.9031, 0.9917, 0.6047], ["La", 0.6997, 0.801, 0.735], ["O", 0.9079, 0.0116, 0.2305], ["B", 0.6253, 0.5707, 0.3907], ["La", 0.359, 0.5058, 0.7138], ["O", 0.4715, 0.782, 0.3164], ["La", 0.9334, 0.3957, 0.5345], ["O", 0.4807, 0.3509, 0.7545], ["La", 0.9319, 0.643, 0.3761], ["O", 0.9191, 0.3128, 0.6184], ["O", 0.2251, 0.4543, 0.3675], ["N", 0.2329, 0.1897, 0.8888], ["O", 0.4869, 0.7123, 0.763], ["La", 0.8043, 0.771, 0.2508], ["B", 0.1328, 0.2758, 0.5428], ["O", 0.9369, 0.9806, 0.8562], ["O", 0.7048, 0.8824, 0.302], ["O", 0.1879, 0.5376, 0.7524], ["N", 0.379, 0.3596, 0.259], ["O", 0.7403, 0.1075, 0.7072], ["N", 0.0846, 0.141, 0.542], ["N", 0.5611, 0.4547, 0.3592], ["La", 0.4822, 0.2322, 0.5848], ["B", 0.189, 0.9547, 0.2407], ["N", 0.1278, 0.1629, 0.2651], ["N", 0.0153, 0.7696, 0.4555], ["O", 0.1469, 0.8577, 0.6314], ["La", 0.4868, 0.8966, 0.647], ["N", 0.1074, 0.6826, 0.8092], ["O", 0.8677, 0.0776, 0.3755], ["La", 0.7416, 0.3293, 0.6759], ["O", 0.0723, 0.0642, 0.3891], ["O", 0.6283, 0.9365, 0.4953], ["La", 0.6878, 0.4184, 0.8065], ["La", 0.1085, 0.6998, 0.7172], ["O", 0.5687, 0.6561, 0.3914], ["La", 0.9482, 0.1496, 0.6682], ["B", 0.5457, 0.8168, 0.5222], ["O", 0.5279, 0.2276, 0.3389], ["B", 0.8567, 0.3109, 0.8534], ["La", 0.1354, 0.0176, 0.4745], ["N", 0.5369, 0.0606, 0.3956], ["H", 0.5569, 0.2759, 0.2335], ["H", 0.2315, 0.8238, 0.3355], ["H", 0.694, 0.4277, 0.2245], ["H", 0.492, 0.9263, 0.2414], ["H", 0.9023, 0.1717, 0.887], ["H", 0.1555, 0.0989, 0.8994], ["H", 0.2671, 0.2593, 0.916], ["H", 0.032, 0.3277, 0.8833]]}, "definitions": "The barrier for holes is the channel's valence edge less the insulator's, and that for electrons is the insulator's conduction edge less the channel's. By our own rule, the glass's valence edge passes over one filled level for every 20 anions, which in oxides usually puts it 0.2 to 0.7 eV under the highest, and with nitrogen can put it further. Its conduction edge passes over up to as many empty levels that are spread over fewer than ten atoms.", "run_times": ["r²SCAN and HSE06 on the channel in our DFT code, 2 runs (3 to 12 atoms): 24 to 45 s each on 16 vCPUs (AMD EPYC, Intel Xeon).", "melt, quench and vibrations of the glass with PET-MAD, 6 runs (115 atoms): 1,435 to 3,580 s each on 4 vCPUs (AMD EPYC, Intel Xeon).", "r²SCAN relaxation of the glass in our DFT code, 6 runs (115 atoms): 233 to 1,239 s each on 16 vCPUs (AMD EPYC, Intel Xeon).", "levels of the glass in our DFT code, once with HSE06 and twice with dielectric-dependent PBE0, 6 runs (115 atoms): 185 to 329 s each on 16 vCPUs (AMD EPYC).", "melt and quench of the film with PET-MAD, 16 runs (150 atoms): 1,401 to 4,315 s each on 4 vCPUs (AMD EPYC, Intel Xeon).", "relaxation of the sheet on the film with PET-MAD and D3, 16 runs (186 atoms): 376 to 852 s each on 4 vCPUs (AMD EPYC, Intel Xeon).", "r²SCAN+rVV10 relaxation of the stack in our DFT code, 16 runs (186 atoms): 89 to 483 s each on 16 vCPUs (AMD EPYC, Intel Xeon)."]}